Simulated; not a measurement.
{"formula": "Cs2Pu3Br8", "space_group": "C2/m", "property": "magnetic ground state among collinear orders", "method": {"name": "r²SCAN+rVV10", "program": "dft", "known_error": "On compounds of Ce, Yb and the actinides in our tests, it told rightly whether a magnet has a net moment or is an antiferromagnet in 29 of 41, and gave moments to 30 of 43 that have no magnetic order."}, "notes": ["The moments are spins alone, and a site's is that within a sphere whose radius is about 0.4 of its atom's shortest bond.", "A label such as Pu1 counts that element's sites, in the structure's order.", "The values with spin–orbit coupling rest on a further run, with no atom moved and the spins started along c. All the others leave it out. A small change in an actinide's spin doesn't show that the coupling matters little.", "The polarisation is averaged over about 0.1 eV.", "A partly filled 5f shell has several states in r²SCAN, and a calculation can end in one that is up to 0.1 eV per atom above the lowest, with another gap and another ranking of the magnetic orders. In our tests, r²SCAN's volumes for metals with moments on plutonium ran from 6% too small to 10% too large. In our tests, r²SCAN put plutonium's dihalides, Pu₂Cl₅ and Pu₂Br₅ 50 to 150 meV per atom below mixtures of the metal and the trihalide. That is doubtful, since a study of the phase diagram of Pu and PuCl₃ found no lower chloride (Los Alamos report LADC-5728).", "The moments on plutonium are the spins alone, without the orbital moment, which opposes the spin and is usually as large or larger. The real moments on plutonium, and their order, may be quite different, and in many such metals they vanish. With five 5f electrons plutonium's real moment is about 1 μB at most, and with six it is zero, so a larger spin here doesn't mean a larger real moment.", "Without a U, r²SCAN+rVV10 can turn an insulating oxide or halide with moments into a metal.", "r²SCAN+rVV10 can give a metal moments that are too large, or that the real one lacks, and can choose the wrong order."], "caution": "Some of these results are doubtful; see the notes after them.", "values": {"magnetic_order": "ferromagnetic", "kind_of_order_is_decided_in_this_method": false, "net_moment_μB_per_formula_unit": 18.0, "magnetisation_T": 0.41, "site_moments_μB": {"Pu1": 5.31, "Pu2": 5.37}, "spin_polarisation_at_fermi_level_percent": 100, "whole_band_gap_of_the_insulating_spin_eV": 4.82, "with_spin_orbit": {"sizes_of_spin_moments_μB": {"Pu": 5.17}, "net_spin_moment_μB_per_formula_unit": 17.59}, "without_it_on_the_same_k_points": {"sizes_of_spin_moments_μB": {"Pu": 5.35}, "net_spin_moment_μB_per_formula_unit": 18.0}, "list_of_orders": [{"order": "parallel spins", "energy_meV_per_magnetic_atom": 0}, {"order": "spins opposed in none of the Pu2–Pu2 pairs at 3.62 Å, none of the Pu1–Pu2 pairs at 4.06 Å, none of the Pu2–Pu2 pairs at 4.38 Å and all at 8.97 Å", "energy_meV_per_magnetic_atom": 0.2}, {"order": "spins opposed in none of the Pu2–Pu2 pairs at 3.62 Å, none of the Pu1–Pu2 pairs at 4.06 Å, all of the Pu2–Pu2 pairs at 4.38 Å and half at 8.97 Å", "energy_meV_per_magnetic_atom": 29}, {"order": "spins opposed in all of the Pu2–Pu2 pairs at 3.62 Å, half of the Pu1–Pu2 pairs at 4.06 Å, none of the Pu2–Pu2 pairs at 4.38 Å and half at 8.97 Å", "energy_meV_per_magnetic_atom": 141}]}, "structure": {"cell": {"a": 17.931, "b": 8.005, "c": 7.275, "beta": 103.72}, "sites": [["Cs", "4i", 0.2551, 0, 0.8141], ["Pu", "2a", 0, 0, 0], ["Pu", "4h", 0, 0.2263, 0.5], ["Br", "4i", 0.1168, 0, 0.3732], ["Br", "4i", 0.3976, 0, 0.568], ["Br", "8j", 0.0995, 0.2544, 0.8892]], "relaxed_in": "r²SCAN+rVV10", "starting_structure": "a calculated one from the Alexandria database"}, "ground_state": {"method": "r²SCAN+rVV10", "program": "dft", "energy_above_hull_meV_per_atom": 48}, "notes_on_the_results": {"notes": ["By their coarse meshes of k-points, the list's energies can be several meV off.", "The magnetic order is undecided, since the lowest states are too close to rank with confidence. One of them has opposed spins and no net moment, and the values are for another.", "This is the lowest state found from 18 collinear starts. The list's distances and energies, per Pu, are from rougher runs with fewer k-points, on the structure relaxed from parallel spins. With the full k-points, and relaxed only where that promised a gain, the best other state lies 0.2 meV per Pu higher. The list leaves out further states, from +73 up.", "It is a half-metal, with its gap in the minority spin. DFT can miss strong correlation in the 5f bands of plutonium, so the real states at the Fermi level may be quite different.", "Spin–orbit coupling takes the ground state's density of states at the Fermi level from 0.31 to 0.43 per eV per atom."]}}